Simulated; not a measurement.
{"formula": "RbAuI3", "space_group": "C2/m", "property": "relaxed structure and ground state", "method": {"name": "vdW-DF2", "program": "VASP 6.6.1", "in_general": "The crystal is relaxed with density functional theory in VASP, a plane-wave PAW code, using vdW-DF2, a nonlocal van der Waals functional, with spin. DFT starts from a learned potential's guess (PET-MAD or PET-OMat) where that lies near the starting structure, and from the starting structure too where the guess goes far. A few collinear magnetic orders are tried wherever a moment survives, and the relaxation keeps the starting symmetry unless such an order lowers it. All this is at 0 K, for perfectly ordered crystals, without zero-point energy, spin–orbit coupling or a Hubbard U. VASP gives the energies, forces and stresses, and our own optimiser moves the atoms and the cell, with the stress corrected for the finite cutoff.", "caveats": ["Spin–orbit coupling, which is left out, may narrow this gap. In our tests on 207 iodides, pooled over methods from PBE and r²SCAN to hybrids and G₀W₀, it took 0.2 eV off the gap in the median, and up to 0.5."]}, "values": {"volume_Å3_per_atom": 45.77, "density_g_per_cm3": 4.81, "formation_energy_eV_per_atom": -0.743, "band_gap_eV": 0.58, "least_direct_gap_eV": 0.71, "magnetic_order": "none"}, "structure": {"cell": {"a": 13.369, "b": 8.142, "c": 9.379, "beta": 116.27}, "sites": [["Rb", "4i", 0.215, 0, 0.7217], ["Au", "2a", 0, 0, 0], ["Au", "2d", 0, 0.5, 0.5], ["I", "4i", 0.2241, 0, 0.1269], ["I", "8j", 0.0526, 0.26, 0.3324]], "relaxed_in": "vdW-DF2", "starting_structure": "a measured one from the Crystallography Open Database", "before_relaxation": {"space_group": "C2/m", "cell": {"a": 13.594, "b": 7.932, "c": 8.725, "beta": 119.74}, "sites": [["Rb", "4i", 0.2328, 0, 0.7357], ["Au", "2a", 0, 0, 0], ["Au", "2d", 0, 0.5, 0.5], ["I", "4i", 0.2172, 0, 0.1493], ["I", "8j", 0.0357, 0.2656, 0.3177]]}}, "measured": ["Measured at 295 K: a = 13.594 Å, b = 7.932 Å, c = 8.725 Å and β = 119.74° (Matsushita et al., Acta Crystallographica E, 2005; COD 2206809). The relaxed volume is 12.1% larger. In the measured cell, the relaxed fractional coordinates put every atom within 0.26 Å of its measured place."], "notes_on_the_results": {"notes": ["Relaxed RbAuI₃: space group C2/m, 10 atoms in the primitive cell, 45.77 Å³ per atom, 4.81 g/cm³", "Neighbours: Rb has 9 I at 3.75 to 4.27 Å. Au1 has 6 I (2 at 2.69 and 4 at 3.57 Å, the nearest two 180° apart). Au2 has 4 I at 2.79 Å [AuI₄ square]. I1 has 1 Au at 2.69 Å and 3 Rb (1 at 3.75 and 2 at 4.27 Å). I2 has 2 Au at 2.79 and 3.57 Å and 3 Rb (1 at 3.89, 1 at 3.94 and 1 at 3.99 Å).", "Formation energy: −0.743 eV per atom, from bcc Rb (space group Im-3m), fcc Au (space group Fm-3m) and solid I₂ (space group Cmce).", "Magnetism: no moments survive from a start with parallel spins.", "Band gap (vdW-DF2): 0.58 eV, indirect, from the zone-boundary point k = (1, 0, 0) to the zone-boundary point k = (0.5, 0.5, 0). The least direct gap is 0.71 eV, at a point near k = (0, 0.54, 0). Spin–orbit coupling, which is left out, may narrow this gap. In our tests on 207 iodides, pooled over methods from PBE and r²SCAN to hybrids and G₀W₀, it took 0.2 eV off the gap in the median, and up to 0.5. Here k is in the reciprocal axes of the conventional cell."]}, "run_times": {"this_calculation": ["VASP, vdW-DF2 single point, 2 runs (10 atoms): 2.4 min (4×4×4 k-mesh) and 2.7 min (16 k-points, spin-polarised, light settings) on 16 vCPUs.", "The learned potential PET-OMat, finite-difference Hessian to precondition DFT's relaxation, 3 runs (10 atoms): 9 to 11 s each on 4 vCPUs (AMD EPYC), summing to 30 s.", "VASP, vdW-DF2 relaxation, 3 runs (10 atoms): from 4.1 min (24 k-points, 3 steps) to 19 min (24 k-points, 9 steps) on 16 vCPUs, summing to 29 min.", "VASP, vdW-DF2 single point with band energies (10 atoms, 48 k-points, bands at 139 k-points): 9.1 min on 16 vCPUs (AMD EPYC).", "Together these used 12 vCPU-hours."]}}